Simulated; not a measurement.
{"formula": "MgCuGa", "space_group": "Imma", "property": "electric field gradients and quadrupole couplings", "method": {"name": "r²SCAN", "program": "dft", "known_error": "In our tests on 74 crystals, 83 quadrupole couplings of various elements lay typically 10% from the measured ones, and within 25% four times in five, though small ones can be far off."}, "notes": ["The gradients are for atoms at rest. Vzz is the tensor's principal value of largest size. A coupling is the size of eQVzz/h, for the isotope's tabulated quadrupole moment Q (Stone, IAEA, INDC(NDS)-0833, 2021)."], "caution": "Some of these results are doubtful; see the notes after them.", "structure": {"cell": {"a": 5.092, "b": 5.186, "c": 6.98}, "sites": [["Mg", "4e", 0, 0.25, 0.619], ["Cu", "4c", 0.25, 0.25, 0.25], ["Ga", "4a", 0, 0, 0]], "relaxed_in": "r²SCAN", "starting_structure": "a calculated one from the Alexandria database"}, "values": {"sites": {"Mg": {"Vzz_1e21_V_per_m2": -0.34, "asymmetry": 0.53, "isotope": "25Mg", "quadrupole_coupling_size_MHz": 1.66, "highest_NQR_line_MHz": 0.473}, "Cu": {"Vzz_1e21_V_per_m2": -2.31, "asymmetry": 0.16, "Vzz_axis": "along a (towards a neighbouring Cu)", "isotope": "63Cu", "quadrupole_coupling_size_MHz": 12.3, "highest_NQR_line_MHz": 6.17}, "Ga": {"Vzz_1e21_V_per_m2": -3.28, "asymmetry": 1.0, "isotope": "69Ga", "quadrupole_coupling_size_MHz": 13.6, "highest_NQR_line_MHz": 7.82}}}, "ground_state": {"method": "r²SCAN", "program": "dft", "energy_above_hull_meV_per_atom": 19, "magnetic_order": "none"}, "notes_on_the_results": {"notes": ["By Löwdin's projections, Cu's d orbitals hold 9.76 electrons, and dxy + dx²−y² − (dxz + dyz)/2 − dz² is −0.02, with z along the axis of Vzz. These counts move charge from anions to cations, so they compare only between sites with like neighbours, and to about 0.03 electron. A positive imbalance makes Vzz more positive, but uneven p orbitals, which aren't counted, often outweigh it.", "At Mg and Ga, a coarser mesh of k-points may change the gradient by up to a quarter, or by 0.04 × 10²¹ V/m² where it is small.", "Where the asymmetry is near 1, Vzz's sign and axis say little.", "The remaining notes are on the crystal's structure and ground state.", "The crystal lies 19 meV per atom above another structure of this formula, one from our own calculations in space group Cmcm."]}, "run_times": {"this_property": ["r²SCAN single point with electric field gradients (6 atoms, 16×16×16 k-mesh): 14 s on 16 vCPUs (AMD EPYC).", "r²SCAN single point with electric field gradients (6 atoms, 1,944 k-points): 23 s on 4 vCPUs (AMD EPYC).", "r²SCAN single point (6 atoms, 10×10×10 k-mesh): 20 s on 4 vCPUs (AMD EPYC).", "Together these used 6.6 vCPU-minutes."]}}